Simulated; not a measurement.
{"material": "HfO2 with In on 6.25% of the cation sites and compensating vacancies on 1.56% of the O sites, as a (111) film at 0% biaxial strain", "series": ["HfO2 with 2 X on cation sites and 1 anion vacancy, in a cell of 32 formula units, as a (111) film at 0% strain: the element X changes", "Fluorite oxides with 2 In on cation sites and 1 anion vacancy, in a cell of 32 formula units, as a (111) film at 0% strain: the host changes", "HfO2 with 2 In on cation sites and 1 anion vacancy, in a cell of 32 formula units, as a (111) film: the strain changes"], "method": "Plane-wave PAW DFT in our DFT code, with static nuclei, in a neutral periodic cell of 32 formula units, Hf30In2O63. Structures were searched with the learned potential PET-MAD, which also proposed the steps, and relaxed on r²SCAN+rVV10's forces at the k-point (¼, ¼, ¼). Values in r²SCAN, PBEsol and LDA are each relaxed again in that functional, on its own lattice, and HSE06's are single points on the r²SCAN+rVV10 structures. Energies, gaps and charges are taken on four k-points that include Γ, after a search for lower electronic states, which also tries spin in the main method, and in the others if the gap is narrow. A gap is between the last filled and the first empty level there, a defect's included. The smooth cutoff is centred at 570 eV, or 510 eV in HSE06. The film is a bulk cell with no surfaces, whose plane is held at this strain from the same composition's stress-free polar phase (positive is tensile). It can stretch and shear out of that plane. The polar phase's long axis is a, its polar and spacer layers alternate along b, and its polar axis is c. Space groups are those of the pure oxides. The starting state was tested for a plateau by relaxing its atoms further, towards 0.001 eV/Å, and then its cell if they moved, and any fall of over 0.5 meV per formula unit was kept. The reversed states and any minimum on a route weren't tested so. The cations are in one fixed quasi-random arrangement. Coordinations are Hoppe's effective ones, with their weighted bond lengths. The dopants' and vacancies' sites aren't searched again in the reversed state, so it can differ in energy. Uniform reversal is a climbing elastic band on which the rows of anions along c are held in step, as is the ions' net shift along a and b. The atoms are otherwise free. A barrier is its top over the starting state. That top wasn't tested for a second unstable direction, so a lower way may lie beside it. The polarisation is half the charge that a reversal moves along c, by Berry phases. Those phases, and the images' and the reversed state's energies, are at (¼, ¼, ¼). The steepest slope is the field along c at which the band's own path would run downhill throughout. Nothing is relaxed in a field, so it only estimates the intrinsic coercive field. Real films switch by nuclei and moving walls, at lower fields. The free path holds no atoms, and its barrier depends on the cell's size. It was searched with PET-MAD, on which its way between the saddles rests. The other methods have only the saddle that is highest in the main one.", "known_errors": ["The checks against measurements give mean differences, for r²SCAN+rVV10 unless another method is named. Our marks were set beforehand. A value's is in brackets, and changes between compositions or stresses have to be within 50% of their size, with 80% going the right way.", "The polarisation by the tetragonal route, against spontaneous ones inferred from Y-doped HfO2 films: 12% off on 3 values (mark 20%). This met our marks.", "That polarisation, against √3 times the remanent one of (111) HfO2 films with Ce, Y or Zr: 2.1 times as large on 5 values (mark 20%); the changes are 46% off; 2 of 2 go the right way. This missed our marks. A remanent value counts only the part of a film that is polar and switches.", "The steepest slope of a uniform reversal's energy against its polarisation, on the route where it's least, against the coercive fields along c of (111) HfO2 films with Ce, Y or Zr: 7.7 times as large on 5 values (mark 50%). This missed our marks. Films switch by nuclei and moving walls.", "Barriers have no measured values. Other dopants weren't checked, nor the effects of vacancies or strain.", "VASP's r²SCAN+rVV10 differs by 4% on 22 barriers (of 74 meV per formula unit on average).", "In undoped crystals, on 24 barriers (of 106 meV per formula unit on average), the differences from the RPA are 5% for r²SCAN+rVV10, 7% for r²SCAN, 5% for PBEsol, 9% for LDA and 12% for HSE06.", "The free path is searched twice, the second time harder, and the lower sound one is kept. ", "Our DFT code warns that the Berry phases' mesh is coarse, but 2×2×4 k-points changed 15 polarisations by 0.3% at most.", "Another quasi-random arrangement of the dopants changed 48 uniform barriers by 11% on average, and 37 meV per formula unit at most."], "starting_state": {"r²SCAN+rVV10": {"a_b_c_A": [5.239, 5.028, 5.059], "volume_per_cation_site_A3": 33.31, "by_element": {"In": {"coordination": 6.1, "bond_A": 2.18, "bader_charge_e": 2.0}, "Hf": {"coordination": 6.7, "bond_A": 2.129, "bader_charge_e": 2.73}, "O": {"coordination": 3.4, "bond_A": 2.131, "bader_charge_e": -1.36}}, "mean_anion_shifts_from_fluorite_A": {"tetragonal_along_a": 0.338, "polar_along_c": 0.268, "antipolar_along_c": 0.27}, "mean_stress_in_the_plane_GPa": 0.2}, "gap_eV": {"r²SCAN+rVV10": 3.94, "HSE06": 5.07}}, "uniform_reversal": {"by the tetragonal structure": {"motion": "The threefold oxygens go back through their fluorite sites, and the same layers end polar.", "barrier_meV_per_formula_unit": {"r²SCAN+rVV10": 65.6, "r²SCAN": 66.5, "PBEsol": 61.7, "LDA": 59.0, "HSE06": 63.3}, "polarisation_uC_per_cm2": {"r²SCAN+rVV10": 50.1, "r²SCAN": 48.5, "PBEsol": 50.5, "LDA": 52.7}, "steepest_slope_as_a_field_there_and_back_MV_per_cm": {"r²SCAN+rVV10": [16.0, 16.6], "r²SCAN": [15.8, 16.4], "PBEsol": [15.7, 15.9], "LDA": [15.3, 15.6]}, "reversed_state's_energy_meV_per_formula_unit": {"r²SCAN+rVV10": -1.7, "r²SCAN": -1.4, "PBEsol": -0.9, "LDA": -1.0}, "r²SCAN+rVV10": {"band": "It began as a straight one by the undistorted tetragonal structure, since a band by way of the relaxed tetragonal minimum was higher.", "polarisation_normal_to_the_film_uC_per_cm2": 29.2, "anions'_mean_travel_against_the_cations_A": 0.543, "effective_charge_of_an_anion_over_that_travel_e": -1.95, "images": {"charge_switched_uC_per_cm2": [0.0, 6.1, 12.3, 19.1, 26.8, 33.7, 51.0, 66.9, 74.3, 81.4, 88.2, 94.3, 100.3], "energy_meV_per_formula_unit": [0.0, 8.1, 27.4, 48.5, 62.2, 64.8, 61.6, 65.8, 62.0, 47.9, 25.8, 6.5, -1.7], "largest_force_left_eV_per_A": 0.05}}, "top": {"r²SCAN+rVV10": {"a_b_c_A": [5.188, 5.051, 5.065], "angles_deg": [89.7, 90.5, 90.2], "volume_per_cation_site_A3": 33.18, "by_element": {"In": {"coordination": 6.4, "bond_A": 2.21, "bader_charge_e": 2.01}, "Hf": {"coordination": 6.4, "bond_A": 2.129, "bader_charge_e": 2.73}, "O": {"coordination": 3.3, "bond_A": 2.132, "bader_charge_e": -1.37}}, "mean_anion_shifts_from_fluorite_A": {"tetragonal_along_a": 0.272, "polar_along_c": -0.087, "antipolar_along_c": -0.055}, "mean_stress_in_the_plane_GPa": -0.1}, "gap_eV": {"r²SCAN+rVV10": 4.11, "HSE06": 5.19}}}, "with the layers changing roles": {"motion": "The spacer layers turn polar as the polar ones turn into spacers. Halfway is the Pbcn structure, or the tetragonal one where the antipolar shift vanishes.", "barrier_meV_per_formula_unit": {"r²SCAN+rVV10": 90.6, "r²SCAN": 69.5, "PBEsol": 84.4, "HSE06": 61.2}, "HSE06_along_the_band": {"about": "The r²SCAN+rVV10 top is image 7, where the start is 0. HSE06 was run on each inner image whose r²SCAN+rVV10 energy over the start is positive and exceeds 80% of HSE06's at that top, and its highest counts as its top. Its own path wasn't relaxed.", "energy_by_image_meV_per_formula_unit": {"3": 45.7, "4": 53.6, "5": 55.5, "6": 56.4, "7": 59.2, "8": 61.2, "9": 54.0}}, "another_way": "In r²SCAN+rVV10 this band keeps an antipolar shift halfway, as the Pbcn structure does. A second band to the same state, begun by the tetragonal structure, has a barrier of 67.2 meV per formula unit. So this route's other values aren't for the lowest way to that state.", "polarisation_uC_per_cm2": {"r²SCAN+rVV10": 50.2, "r²SCAN": 48.5, "PBEsol": 50.5, "LDA": 52.8}, "steepest_slope_as_a_field_there_and_back_MV_per_cm": {"r²SCAN+rVV10": [16.0, 14.9], "r²SCAN": [13.4, 12.8], "PBEsol": [15.3, 14.0]}, "reversed_state's_energy_meV_per_formula_unit": {"r²SCAN+rVV10": 8.1, "r²SCAN": 7.9, "PBEsol": 9.1, "LDA": 10.1}, "no_field": "In LDA the band takes another way, or is too irregular for one.", "antipolar_shift_near_halfway_A": {"r²SCAN+rVV10": 0.26, "r²SCAN": 0.28, "PBEsol": 0.25, "LDA": 0.01}, "r²SCAN+rVV10": {"polarisation_normal_to_the_film_uC_per_cm2": 29.3, "anions'_mean_travel_against_the_cations_A": 0.546, "effective_charge_of_an_anion_over_that_travel_e": -1.94, "images": {"charge_switched_uC_per_cm2": [0.0, 8.1, 17.0, 25.9, 34.2, 41.6, 48.5, 55.2, 64.7, 74.5, 84.5, 93.4, 100.4], "energy_meV_per_formula_unit": [0.0, 13.4, 42.1, 67.5, 81.8, 87.9, 90.2, 90.9, 87.6, 72.6, 45.0, 18.9, 8.1], "largest_force_left_eV_per_A": 0.03}}, "top": {"r²SCAN+rVV10": {"a_b_c_A": [5.433, 4.992, 5.143], "angles_deg": [89.5, 87.0, 88.1], "volume_per_cation_site_A3": 34.8, "by_element": {"In": {"coordination": 5.3, "bond_A": 2.142, "bader_charge_e": 2.0}, "Hf": {"coordination": 5.8, "bond_A": 2.091, "bader_charge_e": 2.73}, "O": {"coordination": 3.0, "bond_A": 2.097, "bader_charge_e": -1.36}}, "mean_anion_shifts_from_fluorite_A": {"tetragonal_along_a": 0.419, "polar_along_c": -0.036, "antipolar_along_c": 0.25}, "mean_stress_in_the_plane_GPa": -0.3}, "gap_eV": {"r²SCAN+rVV10": 3.91, "HSE06": 5.0}}}, "across the cation planes": {"motion": "The threefold oxygens go on through a plane of cations, by the Pbcm structure. That moves charge the opposite way to the other two routes.", "barrier_meV_per_formula_unit": {"r²SCAN+rVV10": 183.5, "r²SCAN": 192.5, "PBEsol": 181.1, "LDA": 182.6, "HSE06": 205.4}, "polarisation_uC_per_cm2": {"r²SCAN+rVV10": 68.2, "r²SCAN": 69.3, "PBEsol": 67.9, "LDA": 67.8}, "steepest_slope_as_a_field_there_and_back_MV_per_cm": {"r²SCAN+rVV10": [19.9, 18.9], "r²SCAN": [20.6, 19.6], "PBEsol": [20.1, 19.0], "LDA": [20.7, 19.8]}, "reversed_state's_energy_meV_per_formula_unit": {"r²SCAN+rVV10": 11.9, "r²SCAN": 11.7, "PBEsol": 11.6, "LDA": 12.5}, "r²SCAN+rVV10": {"polarisation_normal_to_the_film_uC_per_cm2": 39.8, "anions'_mean_travel_against_the_cations_A": 0.706, "effective_charge_of_an_anion_over_that_travel_e": -2.04, "images": {"charge_switched_uC_per_cm2": [0.0, 6.6, 16.5, 30.2, 48.1, 68.5, 87.3, 104.4, 118.7, 129.4, 136.5], "energy_meV_per_formula_unit": [0.0, 9.7, 46.3, 100.7, 157.9, 183.4, 163.2, 111.9, 56.0, 21.5, 11.9], "largest_force_left_eV_per_A": 0.03}}, "top": {"r²SCAN+rVV10": {"a_b_c_A": [5.262, 4.994, 5.016], "angles_deg": [90.9, 90.2, 90.0], "volume_per_cation_site_A3": 32.95, "by_element": {"In": {"coordination": 5.9, "bond_A": 2.165, "bader_charge_e": 2.0}, "Hf": {"coordination": 6.1, "bond_A": 2.113, "bader_charge_e": 2.72}, "O": {"coordination": 3.1, "bond_A": 2.104, "bader_charge_e": -1.36}}, "mean_anion_shifts_from_fluorite_A": {"tetragonal_along_a": 0.343, "polar_along_c": 0.615, "antipolar_along_c": 0.616}, "mean_stress_in_the_plane_GPa": 1.9}, "gap_eV": {"r²SCAN+rVV10": 3.92, "HSE06": 4.97}}}}, "easiest_uniform_route": {"r²SCAN+rVV10": "by the tetragonal structure or with the layers changing roles (within 2 meV)", "note": "r²SCAN+rVV10 counts the second band with the layers changing roles. The other methods have only the first bands."}, "lowest_free_path_found": {"search": "PET-MAD relaxed 14 paths, towards 3 reversed states. The one that was kept, by its r²SCAN+rVV10 top, began as the route across the cation planes, taken by single rows of oxygen. It has 9 high summits in PET-MAD, of which r²SCAN+rVV10 refined 1. No path began from the second, lower band with the layers changing roles, which might have led to a lower one.", "barrier_meV_per_formula_unit": {"r²SCAN+rVV10": 56.7, "r²SCAN": 55.5, "PBEsol": 52.6, "LDA": 56.3, "HSE06": 53.9}, "PET-MAD": {"deepest_well_on_the_way_under_both_polar_states_meV_per_formula_unit": 19}, "r²SCAN+rVV10": {"barrier_eV_per_cell": 1.81, "barrier_over_the_lowest_uniform_one": 0.86, "rows_of_oxygen_at_the_top": {"under a fifth of the way": 0, "on their way": 3, "over four fifths of the way": 5}}, "top": {"r²SCAN+rVV10": {"a_b_c_A": [5.193, 5.071, 5.116], "angles_deg": [88.9, 89.8, 90.0], "volume_per_cation_site_A3": 33.67, "by_element": {"In": {"coordination": 6.2, "bond_A": 2.182, "bader_charge_e": 2.02}, "Hf": {"coordination": 6.6, "bond_A": 2.13, "bader_charge_e": 2.73}, "O": {"coordination": 3.4, "bond_A": 2.13, "bader_charge_e": -1.36}}, "mean_anion_shifts_from_fluorite_A": {"tetragonal_along_a": 0.279, "polar_along_c": 0.861, "antipolar_along_c": 0.86}, "mean_stress_in_the_plane_GPa": 3.0}, "gap_eV": {"r²SCAN+rVV10": 4.06, "HSE06": 5.22}}}, "changes": {"from": "HfO2 with In on 6.25% of the cation sites and compensating vacancies on 1.56% of the O sites, stress-free", "the barrier to uniform reversal by the tetragonal structure, in meV per formula unit": {"r²SCAN+rVV10": 0.1, "r²SCAN": 0.3, "PBEsol": 0.2, "LDA": 0.0, "HSE06": 0.5, "methods_agree_on_the_sign": "too close to tell"}, "the barrier to uniform reversal with the layers changing roles, in meV per formula unit": {"r²SCAN+rVV10": -4.9, "r²SCAN": 1.4, "PBEsol": -7.4, "HSE06": 6.6, "methods_agree_on_the_sign": "no among these, but there is no value in LDA"}, "the barrier to uniform reversal across the cation planes, in meV per formula unit": {"r²SCAN+rVV10": 3.2, "r²SCAN": 2.3, "PBEsol": 2.4, "LDA": 4.1, "HSE06": -0.5, "methods_agree_on_the_sign": "too close to tell"}, "the barrier on the lowest free path found, in meV per formula unit": {"r²SCAN+rVV10": -1.6, "r²SCAN": -1.6, "PBEsol": -1.1, "LDA": 3.2, "HSE06": 0.4, "methods_agree_on_the_sign": "too close to tell", "note": "The two paths lead to different reversed states, by different routes, which the methods can rank differently."}, "the polarisation that reverses by the tetragonal structure, in μC/cm²": {"r²SCAN+rVV10": 0.1, "r²SCAN": 0.0, "PBEsol": 0.0, "LDA": 0.0, "methods_agree_on_the_sign": "too close to tell"}, "the polarisation that reverses across the cation planes, in μC/cm²": {"r²SCAN+rVV10": -0.2, "r²SCAN": 0.0, "PBEsol": -0.1, "LDA": 0.0, "methods_agree_on_the_sign": "too close to tell"}}, "r²SCAN+rVV10_structure_at_the_top_by_the_tetragonal_structure": {"cell_A": [[10.376, 0.046, 0.004], [-0.088, 10.102, 0.004], [-0.088, 0.046, 10.129]], "fractional_positions": {"In": "0.9917 0.0078 0.0147; 0.2490 0.5059 0.2680", "Hf": "0.9929 0.0080 0.5265; 0.0012 0.2489 0.2731; 0.0047 0.2520 0.7748; 0.9980 0.5030 0.0213; 0.9969 0.5005 0.5255; 0.9915 0.7383 0.2823; 0.0059 0.7495 0.7747; 0.2595 0.0074 0.2779; 0.2493 0.0012 0.7723; 0.2457 0.2450 0.0233; 0.2469 0.2520 0.5191; 0.2529 0.4974 0.7677; 0.2609 0.7427 0.0113; 0.2469 0.7484 0.5149; 0.4906 0.0012 0.0251; 0.4946 0.0030 0.5274; 0.5071 0.2474 0.2782; 0.5060 0.2476 0.7724; 0.4947 0.4982 0.0238; 0.4939 0.5009 0.5231; 0.5080 0.7439 0.2777; 0.5072 0.7438 0.7732; 0.7581 0.9995 0.2729; 0.7519 0.0001 0.7747; 0.7432 0.2424 0.0265; 0.7472 0.2484 0.5256; 0.7540 0.4960 0.2698; 0.7553 0.5008 0.7760; 0.7464 0.7469 0.0235; 0.7471 0.7486 0.5257", "O": "0.1442 0.1088 0.1461; 0.1042 0.1180 0.3963; 0.1480 0.1241 0.6456; 0.1047 0.1257 0.8926; 0.0923 0.3656 0.1330; 0.1500 0.3660 0.3871; 0.0983 0.3730 0.6406; 0.1583 0.3678 0.8869; 0.1369 0.6575 0.1435; 0.0989 0.6206 0.4008; 0.1513 0.6242 0.6432; 0.1077 0.6182 0.8914; 0.1547 0.8595 0.3605; 0.0935 0.8717 0.6366; 0.1499 0.8709 0.9001; 0.3965 0.1346 0.1458; 0.3566 0.1318 0.3985; 0.3974 0.1294 0.6473; 0.3503 0.1243 0.8965; 0.3426 0.3900 0.1265; 0.4078 0.3768 0.3895; 0.3460 0.3830 0.6336; 0.4083 0.3783 0.8825; 0.4030 0.6401 0.1377; 0.3567 0.6322 0.3960; 0.3991 0.6308 0.6445; 0.3581 0.6211 0.8915; 0.3271 0.8918 0.1294; 0.4080 0.8841 0.3845; 0.3399 0.8848 0.6331; 0.4033 0.8733 0.8878; 0.6444 0.1145 0.1458; 0.6044 0.1115 0.3947; 0.6470 0.1197 0.6453; 0.5985 0.1149 0.8960; 0.5949 0.3650 0.1364; 0.6581 0.3588 0.3821; 0.5961 0.3662 0.6341; 0.6587 0.3632 0.8846; 0.6488 0.6186 0.1448; 0.6046 0.6114 0.3941; 0.6493 0.6200 0.6462; 0.6062 0.6160 0.8949; 0.5946 0.8659 0.1350; 0.6603 0.8582 0.3807; 0.5932 0.8655 0.6353; 0.6547 0.8639 0.8861; 0.8900 0.1277 0.1481; 0.8520 0.1309 0.3957; 0.8984 0.1373 0.6431; 0.8472 0.1396 0.8882; 0.8443 0.3764 0.1350; 0.9049 0.3842 0.3857; 0.8445 0.3873 0.6343; 0.9097 0.3915 0.8814; 0.8952 0.6166 0.1508; 0.8516 0.6320 0.3950; 0.9000 0.6345 0.6461; 0.8554 0.6332 0.8987; 0.8655 0.8691 0.1398; 0.9079 0.8860 0.3873; 0.8399 0.8913 0.6292; 0.9004 0.8852 0.8758"}}, "notes_on_the_results": {"doubts": ["In LDA the band with the layers changing roles settled on another way than in r²SCAN+rVV10, so its top (62.1 meV per formula unit) isn't counted as this route's barrier."]}, "run_times": ["tighter r²SCAN+rVV10 relaxations of the phases in our DFT code, 6 runs (95 atoms): 56 to 136 s each on 8 vCPUs (AMD EPYC 9755, Intel Xeon).", "one route's r²SCAN+rVV10 relaxations and elastic bands in our DFT code, with starts and steps from PET-MAD, 5 runs (95 atoms): 705 to 1,046 s each on 8 vCPUs (AMD EPYC 9755).", "a search for paths with PET-MAD, and its r²SCAN+rVV10 saddles in our DFT code, 2 runs (95 atoms): 1,142 to 1,517 s each on 16 vCPUs (AMD EPYC 9755).", "r²SCAN+rVV10 single points in our DFT code, with a search for lower electronic states and Bader charges (95 atoms): 2,861 s on 8 vCPUs (AMD EPYC 9755).", "the phases, bands and saddle relaxed again in r²SCAN, in our DFT code, with steps from PET-MAD (95 atoms): 2,702 s on 8 vCPUs (AMD EPYC 9755).", "tighter r²SCAN relaxations of the phases in our DFT code (95 atoms): 322 s on 8 vCPUs (AMD EPYC 9755).", "r²SCAN single points in our DFT code, with a search for lower electronic states (95 atoms): 1,098 s on 8 vCPUs (AMD EPYC 9755).", "the phases, bands and saddle relaxed again in PBEsol, in our DFT code, with steps from PET-MAD (95 atoms): 1,952 s on 8 vCPUs (AMD EPYC 9755).", "tighter PBEsol relaxations of the phases in our DFT code (95 atoms): 272 s on 8 vCPUs (AMD EPYC 9755).", "PBEsol single points in our DFT code, with a search for lower electronic states (95 atoms): 302 s on 8 vCPUs (AMD EPYC 9755).", "the phases, bands and saddle relaxed again in LDA, in our DFT code, with steps from PET-MAD (95 atoms): 2,254 s on 8 vCPUs (AMD EPYC 9755).", "tighter LDA relaxations of the phases in our DFT code (95 atoms): 240 s on 8 vCPUs (AMD EPYC 9755).", "LDA single points in our DFT code, with a search for lower electronic states (95 atoms): 256 s on 8 vCPUs (AMD EPYC 9755).", "HSE06 single points in our DFT code, with a search for lower electronic states, 2 runs (95 atoms): 67 to 92 s each on one H100.", "r²SCAN+rVV10 single points in our DFT code, with a search for lower electronic states and Berry phases (95 atoms): 2,990 s on 8 vCPUs (AMD EPYC 9755).", "r²SCAN single points in our DFT code, with a search for lower electronic states and Berry phases (95 atoms): 2,725 s on 8 vCPUs (AMD EPYC 9755).", "PBEsol single points in our DFT code, with a search for lower electronic states and Berry phases (95 atoms): 749 s on 8 vCPUs (AMD EPYC 9755).", "LDA single points in our DFT code, with a search for lower electronic states and Berry phases (95 atoms): 944 s on 8 vCPUs (AMD EPYC 9755).", "r²SCAN+rVV10 single points in our DFT code, with a search for lower electronic states (95 atoms): 212 s on 8 vCPUs (AMD EPYC 9755)."]}